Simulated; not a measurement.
{"formula": "Ca2YPtO6", "space_group": "P2_1/c", "property": "magnetic moments under pressure", "method": {"name": "r²SCAN, from cells of slightly less and more volume with the shape and atoms relaxed, at 0 K", "program": "dft", "known_error": "In our tests of r²SCAN on three strongly magnetic metals, the net moment's fall with pressure was within 12% of the measured one in two of them, but three times too small in YFe₂, and in 29 crystals whose d ln m/d ln V was 1 or more, another meta-GGA found no magnetic order in half, and typically differed by a factor of two in the rest."}, "notes": ["The values leave out spin–orbit coupling.", "The remaining notes are on the crystal's structure and ground state.", "Without a U, r²SCAN can turn an insulating oxide or halide with moments into a metal.", "The magnetic orders were compared without spin–orbit coupling, which is strong on Pt, and can change which is lowest.", "r²SCAN can give a metal moments that are too large, or that the real one lacks, and can choose the wrong order."], "caution": "The crystal's structure or ground state is in some doubt; see the notes after the results.", "values": {"log_moment_slope_with_log_volume": 0.08, "hydrostatic_bulk_modulus_GPa": 152}, "structure": {"cell": {"a": 5.567, "b": 5.779, "c": 9.673, "beta": 124.43}, "sites": [["Ca", "4e", 0.2682, 0.0579, 0.75], ["Y", "2a", 0, 0, 0], ["Pt", "2d", 0.5, 0, 0.5], ["O", "4e", 0.1556, 0.0437, 0.267], ["O", "4e", 0.2708, 0.6891, 0.0574], ["O", "4e", 0.382, 0.2156, 0.0616]], "relaxed_in": "r²SCAN", "starting_structure": "a calculated one from the Alexandria database"}, "ground_state": {"method": "r²SCAN", "program": "dft", "energy_above_hull_meV_per_atom": 54, "magnetic_order": "ferromagnetic"}, "notes_on_the_results": {"notes": ["With 2% less and more volume (steps of 0.02 in ln V), and the shape and atoms relaxed, in the same magnetic order, the pressure changes by +3.16 and −2.90 GPa, which is a bulk modulus of 152 GPa. Each 1% of volume changes a by 0.38%, b by 0.25% and c by 0.36%, and the angles too.", "The integral of the spin density's size, which is 0.11 μB per atom, changes by −0.17% when squeezed and by +0.17% when stretched, so d ln m/d ln V is 0.08. The net moment doesn't change.", "The remaining notes are on the crystal's structure and ground state.", "Spin–orbit coupling takes the ground state's density of states at the Fermi level from 0.44 to 0.61 per eV per atom. So large a change may come from a sharp peak, and is then unreliable.", "Spin–orbit coupling takes the ground state's largest spin moment from 0.33 to 0.14 μB."]}, "run_times": {"this_property": ["r²SCAN relaxation in a fixed cell, 7 runs (20 atoms, 350 k-points, spin-polarised): from 77 s (2 steps) to 3.5 min (5 steps) on 16 vCPUs (Intel Xeon), summing to 14 min."]}}